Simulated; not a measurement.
{"formula": "BaHgSn2Cl8", "space_group": "P-1", "property": "Mössbauer parameters", "of": {"nucleus": "119Sn"}, "method": {"name": "r²SCAN+rVV10", "program": "dft", "known_error": "In our tests its isomer shifts missed 27 measured ones by 0.12 mm/s on average, and its splittings were typically a quarter off, and too large for tin(II)."}, "notes": ["The parameters are for atoms at rest. Velocities are for the γ ray of 23.87 keV. The splitting has the sign of eQVzz, for the excited level's tabulated quadrupole moment Q of −132 mb (Stone, IAEA, INDC(NDS)-0833, 2021).", "The isomer shift is against CaSnO₃ or SnO₂, from the density at the nucleus by a straight line that is fitted to the measured shifts of 27 sites. How well it ranks similar crystals hasn't been tested.", "Spin–orbit coupling is left out, which can move the gradients at and beside Hg and Sn. In our tests it moved some heavy elements' by next to nothing, and Bi's in Bi₂Se₃ by over half.", "The remaining notes are on the crystal's structure and ground state.", "The gap of a halide in r²SCAN+rVV10 is typically 25 to 35% too narrow, by our tests."], "caution": "The crystal's structure or ground state is in some doubt; see the notes after the results.", "structure": {"cell": {"a": 5.177, "b": 7.452, "c": 9.093, "alpha": 88.41, "beta": 87.21, "gamma": 87.61}, "sites": [["Ba", "1a", 0, 0, 0], ["Hg", "1b", 0, 0, 0.5], ["Sn", "2i", 0.5741, 0.503, 0.7279], ["Cl", "2i", 0.2833, 0.9382, 0.2989], ["Cl", "2i", 0.1942, 0.7381, 0.7443], ["Cl", "2i", 0.3932, 0.2851, 0.9611], ["Cl", "2i", 0.2637, 0.3447, 0.5611]], "relaxed_in": "r²SCAN+rVV10", "starting_structure": "a calculated one from the Alexandria database"}, "values": {"sites": {"Sn": {"isomer_shift_mm_per_s": 3.91, "quadrupole_splitting_mm_per_s": 1.02, "Vzz_1e21_V_per_m2": -12.2, "asymmetry": 0.21, "Vzz_axis": "at 41° to its shortest bond (to Cl)"}}}, "ground_state": {"method": "r²SCAN+rVV10", "program": "dft", "energy_above_hull_meV_per_atom": 81, "magnetic_order": "none"}, "notes_on_the_results": {"notes": ["By Löwdin's projections, Sn's valence shell holds 1.90 s and 1.36 p electrons, of which the p orbital along the axis of Vzz holds 0.53 electrons, and the two across it 0.42 each on average. These counts move charge from anions to cations, so they compare only between sites with like neighbours, and to about 0.03 electron. In our tests an imbalance of under 0.2 electron followed the gradient poorly. In a few test crystals an s electron was worth about +3.6 mm/s of shift, and a p electron −0.4.", "The remaining notes are on the crystal's structure and ground state.", "The crystal's relaxation moved far from the starting structure.", "Started from a learned potential's guess instead, DFT relaxes the crystal into another form, with space group P-1 and 29.90 Å³ per atom, which is 25 meV per atom lower, and which the energy above the hull doesn't count."]}, "run_times": {"this_property": ["r²SCAN+rVV10 single point with electric field gradients (12 atoms, 112 k-points): 14 s on 16 vCPUs (Intel Xeon).", "r²SCAN+rVV10 single point (12 atoms, 112 k-points): 8 s on 16 vCPUs (AMD EPYC).", "Together these used 5.9 vCPU-minutes."]}}